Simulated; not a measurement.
{"formula": "Ca2Ge(PO4)2·2H2O", "space_group": "P-1", "property": "spin–orbit splittings at the band edges", "method": {"name": "r²SCAN with spin–orbit coupling", "program": "dft", "known_error": "In our tests on 11 semiconductors with no atom heavier than tellurium, r²SCAN's split-off energies were typically 5% under the measured ones (in Carrier and Wei, arXiv:cond-mat/0403409), while its gaps are usually too narrow, and its spin splittings have had only one test against measurement (Sakano et al., arXiv:1205.3005)."}, "notes": ["The bands, and so the gap, were made self-consistent with spin–orbit coupling, with no atom moved.", "The crystal has an inversion, which with time reversal keeps every level twofold, so no band's spins are split.", "Coordinates of k are in the reciprocal axes of the conventional cell.", "The remaining notes are on the crystal's structure and ground state.", "The gap in r²SCAN is typically 20 to 30% too narrow, by our tests."], "values": {"r²SCAN_gap_without_the_coupling_eV": 4.28, "r²SCAN_gap_with_the_coupling_eV": 4.27, "valence_top_at": "zone-boundary point k = (0.5, 0, 0)", "conduction_bottom_at": "zone-boundary point k = (0, 0, 0.5)", "valence_spin_splitting_meV": 0, "valence_spin_splitting_coefficient_α_eV_Å": 0, "conduction_spin_splitting_meV": 0, "conduction_spin_splitting_coefficient_α_eV_Å": 0}, "structure": {"cell": {"a": 5.585, "b": 5.939, "c": 6.584, "alpha": 91.21, "beta": 101.38, "gamma": 109.17}, "sites": [["Ca", "2i", 0.3404, 0.6098, 0.232], ["Ge", "1a", 0, 0, 0], ["H", "2i", 0.0755, 0.2911, 0.6409], ["H", "2i", 0.1913, 0.9203, 0.4518], ["P", "2i", 0.3513, 0.7418, 0.7679], ["O", "2i", 0.0719, 0.8332, 0.3197], ["O", "2i", 0.1181, 0.676, 0.8779], ["O", "2i", 0.3077, 0.5422, 0.5952], ["O", "2i", 0.3938, 0.9854, 0.6845], ["O", "2i", 0.4085, 0.2643, 0.0673]], "relaxed_in": "r²SCAN", "starting_structure": "a calculated one from the Open Quantum Materials Database"}, "ground_state": {"method": "r²SCAN", "program": "dft", "energy_above_hull_meV_per_atom": 75, "magnetic_order": "none"}, "notes_on_the_results": {"notes": ["Without the coupling, neither edge is a threefold level that lies clear of the other bands, so no split-off energy is given."]}, "run_times": {"this_property": ["r²SCAN+SOC single point with band energies (19 atoms, 48 k-points, with a search for the band edges over many further k-points): 8 s on 16 vCPUs (AMD EPYC)."]}}